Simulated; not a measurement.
{"material": "perovskite SrHfO₃ with 1 Y for Hf and 1 Ta for Hf in 8 formula units, in the lowest arrangement found, stress-free", "wanted": "its permittivity, soft modes and gap, as a capacitor's dielectric", "series": ["perovskite SrMO₃ with 1 Y for M and 1 Ta for M in 8 formula units, in the lowest arrangement found, stress-free: M changes", "perovskite SrHfO₃ with 1 M for Hf and 1 Ta for Hf in 8 formula units, in the lowest arrangement found, stress-free: M changes", "perovskite SrHfO₃ with 1 Y for Hf and 1 M for Hf in 8 formula units, in the lowest arrangement found, stress-free: M changes", "perovskite SrHfO₃ with 1 Y for Hf in 8 formula units, made neutral, in the lowest arrangement found, stress-free: what makes it neutral changes", "perovskite AHfO₃ with 1 Y for Hf and 1 Ta for Hf in 8 formula units, in the lowest arrangement found, stress-free: A changes"], "method": "Plane-wave PAW DFT in VASP 6.6.1 (a patched build, r10), at 0 K and without spin, in a neutral periodic cell, Sr₈Hf₆YTaO₂₄. It has a cutoff of 600 eV, mostly the GW potentials, a correction for Pulay stress, and 8 k-points, moved a quarter of a step off Γ. The learned potential PET-MAD relaxed all 3 distinct arrangements of the added and missing atoms. It then searched for distortions from 40 shaken starts, and PBEsol relaxed its lowest 3 minima and went on from the lowest. As the cell repeats, its added Ta and Y atoms form endless rows of sites under 4 Å apart. Each functional relaxed the atoms and the lattice itself, and went on downhill wherever a vibration at Γ was unstable, alone or with a strain, whose stiffness was taken from the learned potential. So only distortions with this cell's period were tried. Force constants are by central differences: along all 117 directions in PBEsol, and along the soft and polar ones (18 in r²SCAN+rVV10 and 23 in the LDA) in the others, with PBEsol's between the rest. Optical permittivities and Born charges are by perturbation theory, which VASP doesn't have for meta-GGAs. So each permittivity that is labelled r²SCAN+rVV10 has that functional's structure and forces, but PBEsol's optical part and Born charges on that structure. For fields of 1 MV/cm, the atoms are relaxed at fixed strain under the field's forces on their zero-field Born charges, with the symmetry that the field leaves. Gaps are on a finer mesh through Γ. A hybrid's is for the r²SCAN+rVV10 structure, as PBEsol's gap there plus the hybrid's change from it on a coarse mesh. The dielectric-dependent hybrid is PBE0 with its share of exact exchange set to 1 over PBEsol's mean optical permittivity there.", "definitions": "Permittivities are relative and at fixed strain, for one domain with classical ions at 0 K, and have no part from moving walls, hopping defects or carriers. a, b and c are the conventional axes of the ideal perovskite structure, as this cell deforms them. Where it shears them, values along a, b and c are along the three perpendicular directions that lie nearest to them. A mean is a third of the trace. A numerical range is for every force constant being 0.1 eV/Å² stiffer or softer, and a permittivity is given as over a value where a direction that carries a dipole is too flat to resolve. The permittivity between two fields is the change in electric displacement over the change in field, each applied to the relaxed cell. An axis's soft mode is the lowest transverse vibration that gives at least a tenth of the ions' permittivity along it, or else the one that gives most. Where several give about a tenth, a slight change in the forces can change which that is. A negative frequency is an imaginary one. A polar distortion is one that allows a polarisation which the ions on their ideal sites wouldn't, and may be only a dopant's off-centring. Shifts are from the nearest ideal sites, less the anions' mean shift. Their polarisation has no part from the electrons, and includes that of the atoms that move around a dopant or vacancy, which isn't ferroelectricity. Space groups hold within 0.012 Å, and coordinations are Hoppe's effective ones. A cell's framework is the bonds of the cations on Hf's sites, up to 1.3 times each one's mean length. The cell counts as its phase while it keeps most of the ideal framework's bonds, gains few others, and keeps roughly its shape, so it may be tilted, distorted, or rebuilt around a dopant.", "known_errors": ["Against measurements, where the first method is judged by marks that were set beforehand. In these checks alone, a cell with any polar distortion counts as having a 1/ε of 0, since none of the measured crystals is ferroelectric.", "1/ε of zirconates, hafnates, scandates and like perovskites at room temperature, in r²SCAN+rVV10, PBEsol and the LDA: 22 values are off by a mean 10%, 13% and 11%, or with signs −2.5%, −8% and −2.3% (mark 20%). That passes.", "1/ε between undoped oxides or their axes, in r²SCAN+rVV10, PBEsol and the LDA: 20 changes are off by 23%, 24% and 26% of their mean size (mark 50%); the sign is right in 20, 20 and 20 of 20 (mark 80%). That passes. Scored again afterwards, with each polar cell's own permittivity: 20 changes are off by 24%, 26% and 26% of their mean size; the sign is right in 20, 19 and 20 of 20.", "1/ε with doping or alloying, in rutile, perovskites and MgO, where Al in rutile has only a sign, in r²SCAN+rVV10, PBEsol and the LDA: 7 changes are off by 132%, 122% and 136% of their mean size (mark 50%); the sign is right in 8, 5 and 7 of 10 (mark 80%). That misses. Scored again afterwards, with each polar cell's own permittivity: 7 changes are off by 62%, 72% and 63% of their mean size; the sign is right in 8, 6 and 7 of 10.", "The permittivity in a field has no check against measurements for such oxides.", "Undoped oxides' soft modes at room temperature, in r²SCAN+rVV10, PBEsol and the LDA: 11 values are off by a mean 17%, 27% and 15%, or with signs −14%, −27% and −9% (mark 15%). That misses.", "Undoped oxides' lattice constants at room temperature, in r²SCAN+rVV10, PBEsol and the LDA: 12 values are off by a mean 0.2%, 0.3% and 1.2%, or with signs −0.2%, −0.3% and −1.2% (mark 0.5%). That passes.", "Undoped oxides' optical permittivity, which for the first method is PBEsol's on its structure, in r²SCAN+rVV10, PBEsol and the LDA: 7 values are off by a mean 15%, 16% and 15%, or with signs 15%, 16% and 15% (mark 10%). That misses.", "Undoped oxides' gaps, mostly optical ones, in HSE06, the dielectric-dependent hybrid, r²SCAN+rVV10, PBEsol and the LDA: 18 values are off by a mean 8%, 6%, 29%, 42% and 40%, or with signs −2.6%, 3.0%, −29%, −42% and −40% (mark 10%); 11 changes are off by 38%, 20%, 38%, 48% and 43% of their mean size (mark 50%); the sign is right in 10, 11, 10, 9 and 10 of 11 (mark 80%). That passes.", "A ferroelectric cell's permittivity is that of one frozen domain. So a dopant or strain that makes it more polar can lower it here, and yet raise it at room temperature, by bringing the Curie point nearer. No such permittivity has a check against measurements.", "A finer k-mesh moved a soft mode's force constant by up to 0.1 eV/Å² in rutile, anatase and SrTiO₃, which is about 3% of a permittivity of 100, and 30% of one of 1,000. Equivalent axes can differ by as much. Four cases were repeated whole on finer meshes, which moved their gaps by under 1%.", "In the first 63 repeats in Quantum ESPRESSO, with other potentials, PBEsol's 1/ε differed by a median 3%. Soft crystals differed more: KTaO₃'s permittivity was about 330 here and 2,500 there, and BaO's 109 and 75.", "A doped cell is one arrangement, and not an average over them. So the arrangement, and the cell's shape, can decide the sign of a change, and of a trend with the share.", "The learned potential slightly favours polar forms. Of the first 135 cells that were searched again from another seed, two ended lower, by 1 and 4 meV per formula unit. "], "static_permittivity_along_a_b_c": {"r²SCAN+rVV10": [34.7, 27.3, 36.6], "PBEsol": [38.0, 29.6, 41.5], "LDA": [33.7, 27.4, 37.1]}, "mean_static_permittivity": {"r²SCAN+rVV10": 32.9, "PBEsol": 36.4, "LDA": 32.7}, "principal_static_permittivities": {"r²SCAN+rVV10": [26.7, 33.6, 38.3], "PBEsol": [29.1, 37.0, 42.9], "LDA": [27.1, 33.0, 38.2]}, "optical_permittivity_along_a_b_c": {"PBEsol on the r²SCAN+rVV10 structure": [4.46, 4.47, 4.44], "PBEsol": [4.46, 4.47, 4.44], "LDA": [4.49, 4.5, 4.46]}, "along c (the most polarisable axis in PBEsol)": {"static_permittivity's_numerical_range": {"r²SCAN+rVV10": [35.2, 38.1], "PBEsol": [39.6, 43.7], "LDA": [35.6, 38.9]}, "permittivity_between_fields_of_±1_MV_per_cm": {"r²SCAN+rVV10": 36.3, "PBEsol": 40.9, "LDA": 36.8}, "polarisation_gained_in_each_field_uC_per_cm2": {"r²SCAN+rVV10": [3.13, 3.13], "PBEsol": [3.53, 3.53], "LDA": [3.17, 3.17]}, "energy_stored_in_each_field_J_per_cm3": {"r²SCAN+rVV10": [1.56, 1.56], "PBEsol": [1.75, 1.75], "LDA": [1.57, 1.57]}}, "soft_mode_along_a_b_c_per_cm": {"r²SCAN+rVV10": [137, 213, 79], "PBEsol": [134, 205, 122], "LDA": [191, 210, 128]}, "its_share_of_the_ions'_permittivity": {"r²SCAN+rVV10": [0.11, 0.14, 0.11], "PBEsol": [0.1, 0.1, 0.14], "LDA": [0.14, 0.19, 0.17]}, "the_cell's_lowest_and_highest_optical_vibration_per_cm": {"PBEsol": [61, 806]}, "gap_eV": {"r²SCAN+rVV10": 3.82, "PBEsol": 3.31, "LDA": 3.24, "HSE06": 4.92, "dielectric-dependent hybrid": 5.44}, "dielectric-dependent_hybrid's_share_of_exact_exchange": 0.224, "space_group": {"r²SCAN+rVV10": "P-1", "PBEsol": "P-1", "LDA": "P-1"}, "a_b_c_A": {"r²SCAN+rVV10": [4.086, 4.093, 4.081], "PBEsol": [4.082, 4.088, 4.075], "LDA": [4.048, 4.054, 4.039]}, "angles_deg": {"r²SCAN+rVV10": [90.0, 90.0, 90.3], "PBEsol": [90.0, 90.0, 90.5], "LDA": [90.0, 90.0, 90.6]}, "volume_per_formula_unit_A3": {"r²SCAN+rVV10": 68.26, "PBEsol": 68.0, "LDA": 66.26}, "mean_polar_shift_of_Hf_along_a_b_c_A": {"r²SCAN+rVV10": [0.0, 0.0, 0.0], "PBEsol": [0.0, 0.0, 0.0], "LDA": [0.0, 0.0, 0.0]}, "mean_angle_at_the_anions_that_join_octahedra_deg": {"r²SCAN+rVV10": 156.6, "PBEsol": 155.6, "LDA": 154.7}, "what_explains_them_in_r²SCAN+rVV10": {"by_element": {"Sr": {"mean_bond_A": 2.676, "shortest_bond_A": 2.436, "coordination": 7.9, "largest_shift_A": 0.21, "mean_PBEsol_born_charge_along_a_b_c_e": [2.5, 2.57, 2.46]}, "Hf": {"mean_bond_A": 2.08, "shortest_bond_A": 2.03, "coordination": 6.0, "largest_shift_A": 0.0, "mean_PBEsol_born_charge_along_a_b_c_e": [5.72, 5.69, 5.73]}, "Ta": {"mean_bond_A": 1.997, "shortest_bond_A": 1.952, "coordination": 5.9, "largest_shift_A": 0.0, "mean_PBEsol_born_charge_along_a_b_c_e": [6.93, 6.66, 6.98]}, "Y": {"mean_bond_A": 2.204, "shortest_bond_A": 2.186, "coordination": 6.0, "largest_shift_A": 0.0, "mean_PBEsol_born_charge_along_a_b_c_e": [4.39, 4.39, 4.32]}, "O": {"largest_shift_A": 0.54, "mean_PBEsol_born_charge_along_a_b_c_e": [-2.73, -2.74, -2.73]}}, "framework's_bonds": {"ideal": 48, "lost": 0, "new": 0}, "valence_edge": {"over_the_mean_potential_at_the_oxygen_cores_eV": 121.79, "elements'_shares": {"O": 0.86, "Y": 0.1}}, "conduction_edge": {"over_the_mean_potential_at_the_oxygen_cores_eV": 125.61, "elements'_shares": {"Ta": 0.47, "Hf": 0.39, "O": 0.09, "Sr": 0.05}}}, "changes": {"from": "perovskite SrHfO₃, stress-free", "1000 over the mean static permittivity": {"r²SCAN+rVV10": -6.0, "PBEsol": -5.8, "LDA": -5.5, "methods_agree_on_the_sign": "yes"}, "the permittivity between fields of ±1 MV/cm along the most polarisable axis": {"r²SCAN+rVV10": 8.2, "PBEsol": 9.5, "LDA": 7.6, "methods_agree_on_the_sign": "yes"}, "the gap, in eV": {"r²SCAN+rVV10": -0.96, "PBEsol": -0.87, "LDA": -0.9, "HSE06": -0.94, "dielectric-dependent hybrid": -0.95, "methods_agree_on_the_sign": "yes"}}, "r²SCAN+rVV10_structure": {"cell_A": [[8.172, -0.023, 0.002], [-0.023, 8.186, 0.0], [0.002, 0.0, 8.163]], "fractional_positions": {"Sr": "0.0181 0.9882 0.0015; 0.9829 0.0108 0.4984; 0.0065 0.4872 0.0023; 0.9842 0.5203 0.4993; 0.5158 0.9797 0.0007; 0.4935 0.0128 0.4977; 0.5171 0.4892 0.0016; 0.4819 0.5118 0.4985", "Hf": "0.2500 0.2500 0.2500; 0.2500 0.7500 0.2500; 0.7500 0.2500 0.2500; 0.7500 0.2500 0.7500; 0.7500 0.7500 0.2500; 0.7500 0.7500 0.7500", "Ta": "0.2500 0.2500 0.7500", "Y": "0.2500 0.7500 0.7500", "O": "0.2688 0.2943 0.9934; 0.0007 0.2179 0.2192; 0.2804 0.0024 0.2107; 0.2312 0.2057 0.5066; 0.0065 0.2136 0.7780; 0.2882 0.0186 0.7924; 0.1914 0.7216 0.0100; 0.9989 0.7804 0.2964; 0.2196 0.4976 0.2893; 0.3086 0.7784 0.4900; 0.9904 0.7885 0.6995; 0.2118 0.4814 0.7076; 0.7144 0.2246 0.9993; 0.4993 0.2821 0.2808; 0.7182 0.0005 0.2828; 0.7856 0.2754 0.5007; 0.4935 0.2864 0.7220; 0.7118 0.0023 0.7183; 0.7871 0.7891 0.0011; 0.5011 0.7196 0.2036; 0.7818 0.4995 0.2172; 0.7129 0.7109 0.4989; 0.5096 0.7115 0.8005; 0.7882 0.4977 0.7817"}}, "run_times": ["a search with the learned potential PET-MAD (40 atoms): 135 s on 16 vCPUs (Intel Xeon).", "PBEsol relaxation in VASP, 4 runs (40 atoms): 183 to 478 s each on 32 vCPUs (AMD EPYC, Intel Xeon).", "PBEsol forces on displaced atoms in VASP, 8 runs (40 atoms): 1,258 to 2,449 s each on 32 vCPUs (AMD EPYC, Intel Xeon).", "r²SCAN+rVV10 relaxation in VASP (40 atoms): 697 s on 32 vCPUs (AMD EPYC).", "PBEsol permittivity and Born charges by perturbation theory in VASP, 2 runs (40 atoms): 1,631 to 2,158 s each on 32 vCPUs (AMD EPYC, Intel Xeon).", "r²SCAN+rVV10 forces on displaced atoms in VASP, 5 runs (40 atoms): 995 to 1,706 s each on 32 vCPUs (AMD EPYC).", "r²SCAN+rVV10 relaxation under constant forces in VASP (40 atoms): 1,146 s on 32 vCPUs (AMD EPYC).", "r²SCAN+rVV10 levels on a fine mesh in VASP (40 atoms): 884 s on 32 vCPUs (AMD EPYC).", "PBEsol relaxation under constant forces in VASP (40 atoms): 257 s on 32 vCPUs (AMD EPYC).", "PBEsol levels on a fine mesh in VASP, 2 runs (40 atoms): 645 to 773 s each on 32 vCPUs (AMD EPYC).", "LDA relaxation in VASP (40 atoms): 426 s on 32 vCPUs (AMD EPYC).", "LDA forces on displaced atoms in VASP, 4 runs (40 atoms): 539 to 1,655 s each on 32 vCPUs (AMD EPYC, Intel Xeon).", "LDA permittivity and Born charges by perturbation theory in VASP (40 atoms): 1,623 s on 32 vCPUs (AMD EPYC).", "LDA relaxation under constant forces in VASP (40 atoms): 404 s on 32 vCPUs (AMD EPYC).", "LDA levels on a fine mesh in VASP (40 atoms): 895 s on 32 vCPUs (AMD EPYC).", "HSE06 single point in VASP (40 atoms): 2,770 s on 32 vCPUs (AMD EPYC).", "dielectric-dependent hybrid single point in VASP (40 atoms): 1,176 s on 32 vCPUs (AMD EPYC)."]}